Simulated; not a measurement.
{"formula": "V2O3(SeO4)2", "space_group": "C2/c", "property": "point defect", "of": {"defect": "interstitial H"}, "method": {"name": "r²SCAN supercell at one k-point, searched from several starting structures in PBEsol, corrected for its size, and set against HSE06's band edges", "program": "VASP 6.6.1, with our DFT code for the band edges and the permittivity, and pydefect 0.10.1 for the correction"}, "notes": ["Charges from +1 to −1 were calculated, in a supercell of 90 atoms whose images lie 9.8 Å apart. There, at one mean-value k-point, away from Γ, VASP relaxed twelve defect structures with PBEsol, and then, with r²SCAN, the best at each charge that the defect held. A relaxation stops, often at its first step in the second functional, once it is predicted to gain under 4 meV more in the first or 8 meV in the second, and that gain is counted. One that runs out of steps may have up to 50 meV left. The size correction (after Kumagai and Oba) uses a static permittivity of 7.6 to 17.9 by axis.", "The remaining notes are on the crystal's structure and ground state.", "In our tests on thirteen oxides of pentavalent V, the gap in r²SCAN was from 13% narrower than the measured one to 30% wider, and more often wider."], "caution": "Some of these results are doubtful; see the notes after them.", "values": {"host_band_gap_eV": 3.74, "stable_charges": [1, 0], "transition_levels": [{"charges": "+1/0", "above_valence_band_eV": 2.44, "below_conduction_band_eV": 1.3}], "formation_energy_with_fermi_level_at_valence_band_top_eV": {"+1": -1.68, "0": 0.76, "-1": 5.44}, "formation_energy_with_fermi_level_in_mid_gap_eV": 0.19, "growth_for_these_energies": {"chemical_potentials_from_elements_at_0_K_eV": {"H": -1.57}, "in_equilibrium_with": ["the phases into which the crystal would decompose, in its place", "solid V₂O₃(SeO₃)₂ from the Materials Project", "solid V₂O₅ from the Materials Project", "solid (H₃O)(H₅O₂)(SeO₄)·5H₂O (structure by analogy)"]}, "unpaired_electrons": {"+1": 0, "0": 1}, "capture_of_a_carrier": {"charge_before": 0, "captures": "hole", "zero_phonon_line_eV": 2.44, "relaxation_energy_eV": 0.38, "mean_phonon_energy_meV": 119, "huang_rhys_factor": null, "classical_barrier_to_nonradiative_capture_eV": 2.76, "emission_peak_if_radiative_eV": 2.06, "emission_width_at_300_K_eV": 0.51}}, "structure": {"cell": {"a": 15.398, "b": 5.567, "c": 9.815, "beta": 111.54}, "sites": [["V", "8f", 0.1214, 0.0863, 0.2933], ["Se", "8f", 0.1467, 0.3647, 0.5995], ["O", "4e", 0, 0.1123, 0.25], ["O", "8f", 0.0909, 0.4059, 0.1254], ["O", "8f", 0.0956, 0.1095, 0.6181], ["O", "8f", 0.1474, 0.3634, 0.4306], ["O", "8f", 0.1514, 0.1157, 0.9113], ["O", "8f", 0.2445, 0.151, 0.2805]], "relaxed_in": "r²SCAN", "starting_structure": "a calculated one from the Materials Project"}, "ground_state": {"method": "r²SCAN", "program": "our DFT code", "energy_above_hull_meV_per_atom": 28, "magnetic_order": "none"}, "notes_on_the_results": {"notes": ["Aligned by the mean electrostatic potential, HSE06's valence-band top lies 0.77 eV below r²SCAN's, and its conduction-band bottom 0.55 eV above r²SCAN's, whose gap is 2.41 eV with the supercell's settings. Unless it is said below, a deep level stays put while those edges move, so its depth changes by that edge's shift.", "At a charge of +1, it has 1 O at 1.06 Å. At a charge of 0, with one unpaired electron and 75% of the atoms' spin on two V, it has 1 O at 1.00 Å.", "By these energies the crystal can't form from O₂ at 1000 K and 1 bar (−1.10 eV for O), so, of the growths that its competing phases allow, the one that needs the least of that gas is taken, whether or not it is the best. These energies put the crystal 24 meV per atom above its competing phases of other formulas, which is within the functional's error, so it is taken as level with them, which narrows the chemical potentials' range or fixes them. From H₂ gas at 1000 K and 1 bar, whatever else that would form, H⁺ costs −2.55 eV with the Fermi level at the valence-band top.", "At a charge of 0 the defect can capture a hole from the valence-band top, which frees 2.44 eV. The atoms then move, by 2.4 amu^½ Å in mass-weighted distance, and give 0.38 eV to phonons, so the emission peaks at 2.06 eV. Of that relaxation, 0.25 eV is the correction for the cell's size, mostly for the ions' polarisation beyond it. The motion and its forces are only those within the cell. By the forces that set off that motion, the phonons' mean energy is 119 meV, and so the Huang–Rhys factor is 3.2. That makes the band 0.50 eV wide at half its height in the cold, and 0.51 eV at 300 K. The two states' parabolas cross 2.8 eV up, which is the classical barrier to capture without light. Any error in HSE06's gap passes into these energies. Stiff modes rule the phonons' mean energy, and far softer ones the atoms' motion, so that Huang–Rhys factor can't be trusted. The hole is taken from its band's edge, though by this method it first traps itself in this crystal, by 0.67 eV, which would lower the zero-phonon line by as much. In our tests in GaN, this method's emission peaks were 0.15 to 0.9 eV too low.", "Steam and hydrogen's other gaseous compounds are counted only as solids at 0 K, so in a crystal that hydrogen reduces easily the true formation energy is higher. With the Fermi level less than 1.68 eV above the valence-band top its energy is below zero, so it would form until it had pushed the Fermi level back.", "At a charge of −1, where it isn't stable, the last carriers may be the band's own, which only so small a cell holds near the defect. Only its likeliest places were calculated, so a lower one may have been missed. Only the nearest neighbours are listed, so longer bonds may be left out. In such a compound of V, HSE06's gap may be too wide as well as too narrow, and the levels' depths err with it. The edges' error also passes into the formation energies of charged states, and of those with a shallow or localised carrier."], "on_the_method": {"known_error": "This sort of defect wasn't checked systematically, but donors' levels deeper than 0.1 eV were 0.4 eV from measured ones on average, and anion vacancies' 0.6 eV; formation energies were 0.5 eV off for Schottky and Frenkel pairs, nearly all in halides, and a like calculation of neutral oxygen vacancies was 0.8 eV off."}}, "run_times": {"this_property": ["Our DFT code, r²SCAN single point (30 atoms, 30 k-points): 16 s on 4 vCPUs (Intel Xeon Platinum 8488C).", "Our DFT code, HSE06 single point with band energies (30 atoms, 30 k-points, bands at 2 k-points): 4.3 min on 16 vCPUs (AMD EPYC).", "Our DFT code, r²SCAN single point with band energies (30 atoms, 60 k-points, bands at 4 k-points): 10 s on 16 vCPUs (AMD EPYC).", "Our DFT code, r²SCAN DFPT Γ-point phonons, permittivity and Born charges with their ground state (30 atoms, 36 k-points, further k-points of its own for the field's response): 6 s on one H100 GPU.", "pydefect, finite-size charge corrections, 14 runs: 2 to 4 s each on 4 vCPUs, summing to 39 s.", "Its runs, timed or not, include those on the perfect crystal, and any on an element, but not those behind its hull of competing phases."]}}